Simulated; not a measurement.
{"film": "amorphous Ga₂O₃", "defect": "an oxygen vacancy", "method": "Plane-wave PAW DFT in VASP 6.6.1, with the potentials In_d, Ga_d_GW, Zn, O and H, at 450 eV, in a periodic amorphous cell of about 72 metal atoms, made self-consistent at the one k-point (¼, ¼, ¼). Each run begins with a rough one in PBEsol, which in a charged cell gives a BRMIX warning, as it starts from neutral atoms. Every run is a single point at a structure that r²SCAN relaxed in our DFT code, in a cell that a learned potential had quenched. A defect's structure is a minimum from a search about one site. It needn't be the lowest there, nor its charge the stable one. The cell has one defect for about 100 O, and a uniform background cancels any charge. Its O are matched to the perfect film's by the least movement, which also names any vacant site, and a distance from the defect is from the nearest of that site and its H. The O K edge is the absorption of X-rays by one O's 1s electron, in the dipole approximation, as the mean of three polarisations. The cell is made self-consistent, without spin, with a whole 1s electron or half of one taken from that O and from the cell, in the meta-GGA r²SCAN or LAK. With that density held, the empty levels are found at four special k-points. A line's energy is its level, plus the cost in total energy of the whole hole in the same functional, plus one constant for each method, which puts crystalline ZnO's highest peak at 537.6 eV, the median of seven published spectra, which span 1.1 eV. Lines are Gaussians, 1 eV wide at half height, and there are no vibrations or excitations of a second electron. Everything is for 528 to 548 eV. The edge is where the cross-section first reaches 0.25 Mb, the mean energy is weighted by it, and a peak is a maximum that stands out by 3% of the highest. An initial-state shift is the depth of r²SCAN's 1s level with no hole, less the mean in the perfect cell. For that, the levels of the half of the atoms that lie furthest from the defect are aligned with the perfect cell's. The O is the hydroxyl's, or at a vacancy the one within 4 Å whose level the vacancy changes most, up or down. It's compared with the O at the same site of the perfect film. A film's spectrum would be the mean over all its O. In, Ga and Zn count as bonded to O within 2.65, 2.35 and 2.5 Å, and to H within 2.45, 2.2 and 2.25, and H to O within 1.3.", "film's_making": "The film is modelled by 8 cubic, periodic and stoichiometric cells of 180 atoms, with no surface and no hydrogen of their own. A learned potential cooled each from a melt, at 10 K/ps from 1,900 to 700 K, at no pressure. r²SCAN relaxed the cells to zero pressure, though a cube keeps a shear stress of about 1 GPa, and aged them: it put a vacancy (neutral, and +2) or a proton at each O, or a hydride beside each metal atom, relaxed, undid that and relaxed again, and kept any form that was over 0.04 eV lower with no O–O or metal–metal bond. A wider search can still find lower ones. A sputtered or ALD film isn't made so, and its structure may differ.", "known_errors": "At three sites in r²SCAN with a whole hole, a 3×3×3 mesh in place of the four k-points changed the cross-section by 1% on average, and moved the edge and peaks by at most 0.1 eV, though a faint peak can come or go. No larger cell was tried, and no second code has repeated a spectrum.", "lab_check": "Six measured peaks of crystalline β-Ga₂O₃, In₂O₃ and Mg(OH)₂ were compared with our nearest ones. On the scale that we had fixed beforehand, from the highest peaks of ZnO and MgO, r²SCAN's with a whole hole were 1.0 eV off on average, or 30% of the peaks' spacing, which misses our bar of 15%. That matched different peaks of MgO, so after seeing the spectra we set the scale here on ZnO alone. On it the miss is 0.5 eV (15%) with a whole hole in either functional, which is no fresh test. Half a hole does as well on the oxides, but gives no separate first peak in the hydroxide. The heights weren't checked, and we found no measured spectrum of a film like these or of a defect.", "series": "O K edges: oxygen vacancies in amorphous Ga₂O₃", "cell": {"name": "cell 5, site 136", "atoms_with_no_defect": "Ga72 O108", "side_Å": 12.87, "film's_density_g/cm³": 5.26}, "charge": "0", "metals_about_the_vacant_site_in_the_perfect_film": "Ga3", "atoms_within_4_Å_of_the_defect_or_described_below,_by_their_numbers_in_this_cell,_xyz_in_Å": "the vacant site: 0.00 0.00 0.00; Ga 36: 1.07 -0.92 -0.22; Ga 60: 0.65 1.56 -0.06; O 150: -0.60 -1.57 -1.13; Ga 58: -2.09 -0.94 -0.32; O 170: -0.96 2.51 0.19; O 156: -2.54 0.17 1.12; O 74: -0.17 1.60 -2.34; O 100: 2.06 -0.76 -1.89; O 144: 2.85 -0.61 0.73; O 172: 1.02 -2.85 0.18; O 103: 1.54 2.04 1.68; Ga 45: -2.30 1.94 1.32; O 122: 2.21 2.23 -1.08; O 84: -2.81 -0.18 -1.84; Ga 16: -1.52 0.57 -2.97; Ga 33: 2.91 0.83 1.86; O 104: -2.72 -2.23 0.84; Ga 55: -0.11 -3.41 -1.27; Ga 26: 2.93 0.82 -2.02; O 177: 0.33 -1.57 3.39", "about_this_form": ["The film doesn't go back once this defect is undone, so its changes include a lasting rearrangement."], "O": "atom 172", "is": "the most changed O within 4 Å", "neighbours_(and_how_many_O_each_metal_has)": "Ga at 1.83 Å (4 O), Ga at 1.93 Å (5 O), Ga at 1.97 Å (4 O)", "from_the_defect_Å": 3.03, "in_the_perfect_film": "Ga at 1.84 Å (4 O), Ga at 1.88 Å (5 O), Ga at 1.89 Å (4 O)", "moved_from_there_Å": 0.14, "initial-state_shift_in_r²SCAN_eV": -0.46, "of_which_the_change_from_the_perfect_film_eV": -0.94, "absorption_in_the_perfect_film": {"cross-section_in_Mb_at_every_0.5_eV_from_528_eV": {"r²SCAN, whole hole": "0.00 0.00 0.00 0.00 0.00 0.00 0.00 0.00 0.01 0.05 0.12 0.29 0.58 0.97 1.27 1.24 1.06 0.95 0.99 1.16 1.28 1.23 1.03 0.80 0.59 0.43 0.34 0.34 0.36 0.33 0.30 0.28 0.29 0.34 0.34 0.30 0.27 0.24 0.23 0.28 0.33", "r²SCAN, half a hole": "0.00 0.00 0.00 0.00 0.00 0.00 0.00 0.00 0.02 0.05 0.11 0.21 0.35 0.59 0.89 1.06 1.08 1.03 1.06 1.25 1.44 1.52 1.46 1.29 1.01 0.71 0.56 0.54 0.50 0.43 0.37 0.38 0.44 0.45 0.38 0.34 0.30 0.27 0.31 0.36 0.36", "LAK, whole hole": "0.00 0.00 0.00 0.00 0.00 0.00 0.00 0.00 0.01 0.05 0.12 0.29 0.58 0.96 1.25 1.21 1.05 0.98 1.03 1.16 1.21 1.14 0.98 0.76 0.57 0.41 0.32 0.32 0.33 0.31 0.29 0.28 0.29 0.33 0.33 0.29 0.27 0.25 0.25 0.29 0.32"}, "peaks_in_eV_(and_Mb)": {"r²SCAN, whole hole": "535.2 (1.30), 538.1 (1.29), 544.8 (0.35)", "r²SCAN, half a hole": "535.8 (1.09), 538.5 (1.52), 544.3 (0.46)", "LAK, whole hole": "535.1 (1.27), 537.9 (1.21), 544.8 (0.34)"}, "edge_eV": {"r²SCAN, whole hole": 533.41, "r²SCAN, half a hole": 533.66, "LAK, whole hole": 533.41}, "mean_energy_eV": {"r²SCAN, whole hole": 538.68, "r²SCAN, half a hole": 539.28, "LAK, whole hole": 538.66}}, "absorption_with_the_defect": {"cross-section_in_Mb_at_every_0.5_eV_from_528_eV": {"r²SCAN, whole hole": "0.00 0.00 0.00 0.00 0.00 0.00 0.00 0.02 0.06 0.16 0.45 0.87 1.02 0.86 0.69 0.69 0.76 0.86 0.97 1.08 1.14 1.08 0.88 0.69 0.61 0.51 0.48 0.48 0.44 0.36 0.32 0.31 0.32 0.30 0.29 0.31 0.32 0.35 0.37 0.36 0.37", "r²SCAN, half a hole": "0.00 0.00 0.00 0.00 0.00 0.00 0.02 0.04 0.08 0.19 0.39 0.64 0.77 0.77 0.76 0.76 0.76 0.82 0.88 1.04 1.28 1.39 1.25 1.09 0.89 0.77 0.72 0.65 0.54 0.47 0.44 0.42 0.38 0.35 0.37 0.38 0.40 0.42 0.42 0.42 0.40", "LAK, whole hole": "0.00 0.00 0.00 0.00 0.00 0.00 0.00 0.02 0.07 0.18 0.48 0.87 0.98 0.83 0.70 0.71 0.78 0.87 0.96 1.02 1.06 1.02 0.82 0.65 0.59 0.50 0.45 0.45 0.42 0.36 0.32 0.31 0.31 0.29 0.29 0.30 0.33 0.36 0.37 0.36 0.36"}, "peaks_in_eV_(and_Mb)": {"r²SCAN, whole hole": "533.9 (1.03), 538.0 (1.14)", "r²SCAN, half a hole": "538.4 (1.39)", "LAK, whole hole": "533.9 (0.99), 538.0 (1.06)"}, "edge_eV": {"r²SCAN, whole hole": 532.7, "r²SCAN, half a hole": 532.68, "LAK, whole hole": 532.65}, "mean_energy_eV": {"r²SCAN, whole hole": 538.78, "r²SCAN, half a hole": 539.24, "LAK, whole hole": 538.75}}, "change_from_the_perfect_film_eV": {"edge": {"r²SCAN, whole hole": -0.7, "r²SCAN, half a hole": -0.98, "LAK, whole hole": -0.75}, "mean energy": {"r²SCAN, whole hole": 0.1, "r²SCAN, half a hole": -0.04, "LAK, whole hole": 0.09}}, "run_times": ["r²SCAN ground state, with core levels and field gradients, in VASP, 2 runs (179 to 180 atoms): 735 to 764 s each on 16 vCPUs (AMD EPYC).", "r²SCAN single point with a core hole, and its absorption at that density, in VASP, 2 runs (179 to 180 atoms): 1,511 to 2,243 s each on 16 vCPUs (AMD EPYC, Intel Xeon).", "r²SCAN single point with half a core hole, and its absorption at that density, in VASP, 2 runs (179 to 180 atoms): 1,948 to 2,962 s each on 16 vCPUs (AMD EPYC, Intel Xeon).", "LAK single point with a core hole, and its absorption at that density, in VASP, 2 runs (179 to 180 atoms): 1,715 to 1,827 s each on 16 vCPUs (Intel Xeon).", "LAK ground state, with core levels and field gradients, in VASP, 2 runs (179 to 180 atoms): 786 to 895 s each on 16 vCPUs (AMD EPYC)."]}